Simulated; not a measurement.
{"formula": "ZnS", "space_group": "P3m1", "property": "relaxed structure and formation energy", "method": {"name": "r²SCAN", "program": "dft", "known_error": "On compounds other than oxides and halides in our tests, it missed measured formation enthalpies by 0.06 eV per atom and volumes by 1.6% on average. Its competing phases and elements may have used any of our builds. Put on one zero, their energies agreed within 0.13 meV per atom in nine of ten, but about one magnetic run in fifty ended in another state."}, "notes": ["A learned potential took the relaxation's first steps, and DFT finished it. No distortion of lower symmetry was looked for, except any that an order of spins or orbitals brings, so the crystal may be unstable against one.", "The hull is built from a list of measured and predicted phases of these elements, in the same method. Most of those were relaxed by a learned potential and then loosely by DFT, which in a few left the potential's cell as it was.", "A label such as Zn1 counts that element's sites, in the structure's order.", "The formation energy is relative to hcp Zn and orthorhombic S₈.", "The gap in r²SCAN is typically 20 to 30% too narrow, by our tests."], "structure": {"cell": {"a": 3.811, "c": 68.465}, "sites": [["Zn", "1a", 0, 0, 0], ["Zn", "1a", 0, 0, 0.091], ["Zn", "1a", 0, 0, 0.182], ["Zn", "1a", 0, 0, 0.3183], ["Zn", "1a", 0, 0, 0.4547], ["Zn", "1a", 0, 0, 0.591], ["Zn", "1a", 0, 0, 0.7274], ["Zn", "1a", 0, 0, 0.8637], ["Zn", "1b", "1/3", "2/3", 0.0455], ["Zn", "1b", "1/3", "2/3", 0.2275], ["Zn", "1b", "1/3", "2/3", 0.3638], ["Zn", "1b", "1/3", "2/3", 0.5001], ["Zn", "1b", "1/3", "2/3", 0.6365], ["Zn", "1b", "1/3", "2/3", 0.7728], ["Zn", "1b", "1/3", "2/3", 0.9091], ["Zn", "1c", "2/3", "1/3", 0.1365], ["Zn", "1c", "2/3", "1/3", 0.2729], ["Zn", "1c", "2/3", "1/3", 0.4092], ["Zn", "1c", "2/3", "1/3", 0.5456], ["Zn", "1c", "2/3", "1/3", 0.6819], ["Zn", "1c", "2/3", "1/3", 0.8182], ["Zn", "1c", "2/3", "1/3", 0.9546], ["S", "1a", 0, 0, 0.0569], ["S", "1a", 0, 0, 0.1479], ["S", "1a", 0, 0, 0.2843], ["S", "1a", 0, 0, 0.4206], ["S", "1a", 0, 0, 0.5569], ["S", "1a", 0, 0, 0.6933], ["S", "1a", 0, 0, 0.8296], ["S", "1a", 0, 0, 0.9659], ["S", "1b", "1/3", "2/3", 0.0114], ["S", "1b", "1/3", "2/3", 0.1934], ["S", "1b", "1/3", "2/3", 0.3297], ["S", "1b", "1/3", "2/3", 0.466], ["S", "1b", "1/3", "2/3", 0.6024], ["S", "1b", "1/3", "2/3", 0.7387], ["S", "1b", "1/3", "2/3", 0.875], ["S", "1c", "2/3", "1/3", 0.1024], ["S", "1c", "2/3", "1/3", 0.2388], ["S", "1c", "2/3", "1/3", 0.3751], ["S", "1c", "2/3", "1/3", 0.5115], ["S", "1c", "2/3", "1/3", 0.6478], ["S", "1c", "2/3", "1/3", 0.7842], ["S", "1c", "2/3", "1/3", 0.9205]], "relaxed_in": "r²SCAN", "before_relaxation": {"source": "a calculated one from the Materials Project", "space_group": "P3m1", "cell": {"a": 3.81, "c": 68.466}, "sites": [["Zn", "1a", 0, 0, 0], ["Zn", "1a", 0, 0, 0.0912], ["Zn", "1a", 0, 0, 0.1821], ["Zn", "1a", 0, 0, 0.3183], ["Zn", "1a", 0, 0, 0.4547], ["Zn", "1a", 0, 0, 0.5914], ["Zn", "1a", 0, 0, 0.7276], ["Zn", "1a", 0, 0, 0.8636], ["Zn", "1b", "1/3", "2/3", 0.0456], ["Zn", "1b", "1/3", "2/3", 0.2276], ["Zn", "1b", "1/3", "2/3", 0.3637], ["Zn", "1b", "1/3", "2/3", 0.5003], ["Zn", "1b", "1/3", "2/3", 0.6368], ["Zn", "1b", "1/3", "2/3", 0.7729], ["Zn", "1b", "1/3", "2/3", 0.9091], ["Zn", "1c", "2/3", "1/3", 0.1366], ["Zn", "1c", "2/3", "1/3", 0.2729], ["Zn", "1c", "2/3", "1/3", 0.4092], ["Zn", "1c", "2/3", "1/3", 0.5459], ["Zn", "1c", "2/3", "1/3", 0.6822], ["Zn", "1c", "2/3", "1/3", 0.8182], ["Zn", "1c", "2/3", "1/3", 0.9545], ["S", "1a", 0, 0, 0.0571], ["S", "1a", 0, 0, 0.1481], ["S", "1a", 0, 0, 0.2842], ["S", "1a", 0, 0, 0.4206], ["S", "1a", 0, 0, 0.5573], ["S", "1a", 0, 0, 0.6935], ["S", "1a", 0, 0, 0.8295], ["S", "1a", 0, 0, 0.9659], ["S", "1b", "1/3", "2/3", 0.0114], ["S", "1b", "1/3", "2/3", 0.1935], ["S", "1b", "1/3", "2/3", 0.3297], ["S", "1b", "1/3", "2/3", 0.4662], ["S", "1b", "1/3", "2/3", 0.6027], ["S", "1b", "1/3", "2/3", 0.7389], ["S", "1b", "1/3", "2/3", 0.875], ["S", "1c", "2/3", "1/3", 0.1025], ["S", "1c", "2/3", "1/3", 0.2389], ["S", "1c", "2/3", "1/3", 0.3751], ["S", "1c", "2/3", "1/3", 0.5117], ["S", "1c", "2/3", "1/3", 0.6481], ["S", "1c", "2/3", "1/3", 0.7842], ["S", "1c", "2/3", "1/3", 0.9205]]}}, "values": {"formation_energy_eV_per_atom": -0.982, "energy_above_hull_meV_per_atom": 0, "cohesive_energy_eV_per_atom": 3.19, "band_gap_eV": 2.71, "gap_is_direct": true, "least_direct_gap_eV": 2.71, "density_g_per_cm3": 4.13, "volume_Å3_per_atom": 19.57, "magnetic_order": "none", "dimensions_of_bonding": 3, "is_polar": true, "nearest_neighbours_Å": {"Zn–S": 2.33}, "neighbours": {"Zn1, Zn2, Zn3, Zn4, Zn5, Zn6, Zn7, Zn8, Zn9, Zn10, Zn11, Zn12, Zn13, Zn14, Zn15, Zn16, Zn17, Zn18, Zn19, Zn20, Zn21 and Zn22": "4 S at 2.33 to 2.34 Å [ZnS₄ tetrahedron]", "S1, S2, S3, S4, S5, S6, S7, S8, S9, S10, S11, S12, S13, S14, S15, S16, S17, S18, S19, S20, S21 and S22": "4 Zn at 2.33 to 2.34 Å"}, "shortest_distances_of_other_pairs_Å": {"Zn–Zn": 3.81}, "lowest_mixture_of_other_formulas": [{"formula": "ZnS2", "space_group": "Pa-3", "share_of_atoms": 0.75, "formation_energy_eV_per_atom": -0.51, "structure_is_from": "the Materials Project"}, {"formula": "Zn", "share_of_atoms": 0.25}], "energy_above_that_mixture_meV_per_atom": -599}, "measured": ["Measured on ZnS (zincblende, F-43m): band gap 3.66 eV (300 K).", "Measured on ZnS (β, zincblende, F-43m): band gap 3.84 eV.", "Measured on ZnS (phase not stated): band gap 3.54 eV (bulk).", "Measured on ZnS (zincblende, F-43m): band gap 3.7 eV (300 K).", "Measured on ZnS (cubic, F-43m): band gap 3.68 eV (298 K).", "Measured on ZnS (sphalerite, F-43m): band gap 3.8 eV (p-type).", "Measured on ZnS (phase not stated): cohesive energy 145.8 kcal/mol, or 3.161 eV per atom.", "Measured on ZnS (sphalerite, F-43m): cohesive energy 3.17 eV per atom.", "Measured on ZnS (β, F-43m): cohesive energy 3.17 eV per atom (298 K).", "Measured on ZnS (α, P63mc): density 3.98 g/cm³ (300 K).", "Measured on ZnS (wurtzite, P63mc): density 4.09 g/cm³ (natural mineral).", "Measured on ZnS (α, hexagonal, P63mc): density 3.98 g/cm³.", "Measured on ZnS (β, F-43m): formation enthalpy -203 kJ/mol.", "Measured on ZnS (phase not stated): formation enthalpy -202.9 kJ/mol (298 K).", "Measured on ZnS (zinc blende, F-43m): formation enthalpy -203 kJ/mol, or -1.05 eV/atom (298 K).", "Measured on ZnS (8-layer polytype, P63mc): volume 19.71 Å³/atom (diffraction).", "Measured on ZnS (10-layer polytype, P63mc): volume 19.76 Å³/atom (diffraction)."], "notes_on_the_results": {"notes": ["Through its 4 S, each Zn shares corners with 12 Zn (Zn–S–Zn 109 to 110°).", "Another structure of this formula, a measured one (COD 9000107) in space group F-43m, is level with the crystal, and has nearly the same volume.", "No moments survive from a start with parallel spins.", "The band gap is direct, at Γ."]}, "run_times": {"relaxation_and_ground_state": ["The learned potential PET-MAD, first guess at the structure, which DFT may not use (44 atoms): 14 s on 4 vCPUs (AMD EPYC).", "r²SCAN single point, 2 runs (44 atoms): 20 s (100 k-points) and 27 s (36 k-points, spin-polarised) on 16 vCPUs (AMD EPYC).", "r²SCAN relaxation (44 atoms, 36 k-points, 4 steps): 23 s on 16 vCPUs (AMD EPYC).", "r²SCAN single point with band energies, 3 runs (44 atoms, 36 k-points): from 19 s (bands at 8 k-points) to 27 s (bands at 28 k-points) on 16 vCPUs (AMD EPYC), summing to 66 s.", "Together these used 37 vCPU-minutes."]}}